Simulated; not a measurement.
{"formula": "Hf2Co12P7", "space_group": "P-6", "property": "electric field gradients and quadrupole couplings", "method": {"name": "r²SCAN", "program": "dft", "known_error": "In our tests on 74 crystals, none a known magnet or with a U, 83 quadrupole couplings lay typically 10% from the measured ones, but small ones can be far off, and in four salts with nearly degenerate d orbitals Fe's Mössbauer splittings were mostly 1.6 to 3 times too large."}, "notes": ["The gradients are for atoms at rest. Vzz is the tensor's principal value of largest size. A coupling is the size of eQVzz/h, for the isotope's tabulated quadrupole moment Q (Stone, IAEA, INDC(NDS)-0833, 2021). A site's number counts its element's sites in the structure's order.", "Spin–orbit coupling is left out, which can move the gradients at and beside Hf. In our tests it moved some heavy elements' by next to nothing, and Bi's in Bi₂Se₃ by over half.", "The gradients are those of the magnetic state, whose order, uneven filling of the orbitals or slight distortion can give a site a gradient or an asymmetry that the structure's symmetry forbids. Where it makes a site's atoms differ, the largest is given. An NQR line leaves out the hyperfine field of that order, which would split it.", "The remaining notes are on the crystal's structure and ground state.", "r²SCAN can give a metal moments that are too large, or that the real one lacks, and can choose the wrong order."], "caution": "Some of these results are doubtful; see the notes after them.", "structure": {"cell": {"a": 8.827, "c": 3.527}, "sites": [["Hf", "1a", 0, 0, 0], ["Hf", "1d", "1/3", "2/3", 0.5], ["Co", "3j", 0.1039, 0.3968, 0], ["Co", "3j", 0.3915, 0.2137, 0], ["Co", "3k", 0.0508, 0.7712, 0.5], ["Co", "3k", 0.5338, 0.099, 0.5], ["P", "1e", "2/3", "1/3", 0], ["P", "3j", 0.0785, 0.6278, 0], ["P", "3k", 0.2576, 0.0421, 0.5]], "relaxed_in": "r²SCAN", "starting_structure": "a calculated one from the Materials Cloud three-dimensional crystals database, as copied in the data set Massive Atomic Diversity"}, "values": {"sites": {"Hf1": {"Vzz_1e21_V_per_m2": -1.59, "asymmetry": 0.0, "isotope": "177Hf", "quadrupole_coupling_size_MHz": 130, "highest_NQR_line_MHz": 27.8}, "Hf2": {"Vzz_1e21_V_per_m2": -3.25, "asymmetry": 0.0, "isotope": "177Hf", "quadrupole_coupling_size_MHz": 265, "highest_NQR_line_MHz": 56.8}, "Co1": {"Vzz_1e21_V_per_m2": -0.46, "asymmetry": 0.13, "Vzz_axis": "at right angles to c", "isotope": "59Co", "quadrupole_coupling_size_MHz": 4.63, "highest_NQR_line_MHz": 0.99}, "Co2": {"Vzz_1e21_V_per_m2": -2.51, "asymmetry": 0.36, "Vzz_axis": "at right angles to c (towards a neighbouring P)", "isotope": "59Co", "quadrupole_coupling_size_MHz": 25.5, "highest_NQR_line_MHz": 5.4}, "Co3": {"Vzz_1e21_V_per_m2": 0.73, "asymmetry": 0.48, "Vzz_axis": "at right angles to c", "isotope": "59Co", "quadrupole_coupling_size_MHz": 7.4, "highest_NQR_line_MHz": 1.55}, "Co4": {"Vzz_1e21_V_per_m2": -2.37, "asymmetry": 0.02, "Vzz_axis": "at right angles to c", "isotope": "59Co", "quadrupole_coupling_size_MHz": 24.1, "highest_NQR_line_MHz": 5.16}, "P1": {"Vzz_1e21_V_per_m2": 5.35, "asymmetry": 0.0}, "P2": {"Vzz_1e21_V_per_m2": -1.93, "asymmetry": 0.33}, "P3": {"Vzz_1e21_V_per_m2": 1.26, "asymmetry": 0.8}}}, "ground_state": {"method": "r²SCAN", "program": "dft", "energy_above_hull_meV_per_atom": 0, "magnetic_order": "ferromagnetic"}, "notes_on_the_results": {"notes": ["By Löwdin's projections, Co2's d orbitals hold 8.03 electrons, and dxy + dx²−y² − (dxz + dyz)/2 − dz² is −0.05, with z along the axis of Vzz; Co3's d orbitals hold 8.02 electrons, and dxy + dx²−y² − (dxz + dyz)/2 − dz² is +0.04, with z along the axis of Vzz; Co4's d orbitals hold 7.91 electrons, and dxy + dx²−y² − (dxz + dyz)/2 − dz² is −0.10, with z along the axis of Vzz. These counts move charge from anions to cations, so they compare only between sites with like neighbours, and to about 0.03 electron. A positive imbalance makes Vzz more positive, but uneven p orbitals, which aren't counted, often outweigh it.", "At Hf1, Hf2, P1, P2 and P3, a coarser mesh of k-points may change the gradient by up to a quarter, or by 0.04 × 10²¹ V/m² where it is small.", "Where the asymmetry is near 1, Vzz's sign and axis say little."]}, "run_times": {"this_property": ["r²SCAN single point with electric field gradients, 2 runs (21 atoms, spin-polarised): 2.0 min (504 k-points) and 3.6 min (1,152 k-points) on 16 vCPUs (AMD EPYC).", "r²SCAN single point (21 atoms, 504 k-points, spin-polarised): 2.2 min on 16 vCPUs (AMD EPYC).", "Together these used 2.1 vCPU-hours."]}}